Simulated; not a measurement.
{"formula": "Nd2O2(CN2)", "space_group": "P-3m1", "property": "phonon spectrum", "method": {"name": "harmonic phonons by finite displacements in r²SCAN", "program": "Our DFT code for the forces and phonopy 4.13 for the interpolation, with our own scripts for the force constants and sums", "known_error": "In our tests of r²SCAN on insulators without moments, the highest optical frequency at Γ, without any longitudinal shift, was typically 1.3% from the measured one (91 crystals) and the entropy at 298 K 1.2% (62), with nine in ten within about 6 and 4%, but one soft polar mode was 30% too low."}, "notes": ["The force constants are from frozen waves at 8 distinct wavevectors, on a superlattice that is at least 13 Å across.", "The LO–TO splitting is from Born charges and ε∞ found by perturbation theory in our DFT code with r²SCAN.", "The optical frequencies at Γ are without the shift of the longitudinal modes.", "The sums over the modes are given whether or not the crystal survives to each temperature, and leave out anharmonicity and thermal expansion.", "The sums also lack the part of the 4f electrons that are held in the core.", "An instability between the calculated wavevectors could be missed, as could a weak one to a uniform strain.", "The Debye temperature is that of a Debye spectrum with the same mean frequency, and can lie far from the usual one, which rests on the sound waves.", "The dispersion's lines are in the reciprocal axes of the conventional cell, and run from Γ up to the wave that doubles the primitive cell. A point with * is interpolated, which is least sure for the lowest branches, and can make a real mode imaginary. At ζ = 0 the longitudinal modes have their shift for that direction.", "Our tests of these vibrations against measurement had no crystal with a partly filled 4f shell in the core.", "The remaining notes are on the crystal's structure and ground state.", "Nd is calculated as trivalent, with its 4f electrons held in the core, so their moment and levels are left out. Its PAW file is pslibrary's, regenerated with an added f projector that was set by agreement with VASP.", "The gap in r²SCAN is usually too narrow, but the 4f levels that are left out, above all Pr's and Tb's, can really lie inside a wide gap, and make the real one narrower still."], "values": {"has_imaginary_modes": false, "highest_frequency_cm-1": 2205, "optical_frequencies_at_gamma_cm-1": [93, 93, 192, 192, 202, 210, 210, 241, 388, 388, 437, 438, 442, 442, 652, 652, 1316, 2107], "highest_longitudinal_frequency_at_gamma_cm-1": 2204, "frequencies_at_zone_boundary_cm-1": {"A": [15, 15, 92, 92, 100, 150, 191, 191, 211, 211, 311, 388, 388, 438, 442, 442, 544, 652, 652, 1316, 2205], "L": [95, 100, 131, 132, 190, 196, 209, 211, 223, 224, 247, 345, 351, 380, 442, 504, 535, 655, 665, 1314, 2040], "M": [95, 115, 130, 131, 184, 197, 202, 213, 223, 229, 241, 346, 356, 374, 442, 498, 541, 655, 664, 1314, 2038]}, "dispersion_cm-1": {"(ζ, 0, 0)": {"ζ = 0": [0, 0, 0, 93, 93, 192, 202, 210, 210, 241, 242, 388, 437, 438, 442, 442, 528, 652, 661, 1316, 2107], "ζ = 1/8*": [21, 35, 68, 100, 116, 192, 196, 212, 213, 239, 240, 384, 403, 428, 442, 473, 530, 653, 661, 1316, 2094], "ζ = 1/4*": [60, 66, 114, 126, 155, 181, 194, 217, 220, 228, 236, 372, 374, 407, 442, 494, 533, 654, 662, 1315, 2068], "ζ = 3/8*": [87, 94, 126, 142, 181, 189, 196, 215, 221, 226, 237, 355, 359, 386, 442, 499, 538, 655, 664, 1315, 2046], "ζ = 1/2": [95, 115, 130, 131, 184, 197, 202, 213, 223, 229, 241, 346, 356, 374, 442, 498, 541, 655, 664, 1314, 2038]}, "(ζ, ζ, 0)": {"ζ = 0": [0, 0, 0, 93, 93, 192, 202, 210, 210, 241, 242, 388, 437, 438, 442, 442, 528, 652, 661, 1316, 2107], "ζ = 1/6": [70, 82, 123, 138, 163, 178, 196, 219, 221, 223, 234, 360, 368, 400, 444, 509, 526, 655, 663, 1315, 2060], "ζ = 1/4*": [101, 117, 129, 161, 186, 188, 198, 206, 224, 226, 238, 342, 350, 374, 452, 519, 522, 657, 663, 1315, 2038], "ζ = 1/3": [118, 118, 135, 180, 190, 190, 196, 196, 227, 233, 233, 339, 353, 353, 461, 518, 518, 660, 660, 1314, 2032], "ζ = 1/2": [95, 115, 130, 131, 184, 197, 202, 213, 223, 229, 241, 346, 356, 374, 442, 498, 541, 655, 664, 1314, 2038]}, "(0, 0, ζ)": {"ζ = 0": [0, 0, 0, 93, 93, 192, 192, 202, 210, 210, 297, 388, 388, 438, 442, 442, 544, 652, 652, 1316, 2204], "ζ = 1/8*": [6, 6, 30, 93, 93, 192, 192, 196, 210, 210, 300, 388, 388, 438, 442, 442, 544, 652, 652, 1316, 2204], "ζ = 1/4*": [10, 10, 60, 93, 93, 181, 191, 191, 210, 210, 305, 388, 388, 438, 442, 442, 544, 652, 652, 1316, 2204], "ζ = 3/8*": [14, 14, 86, 92, 92, 162, 191, 191, 211, 211, 309, 388, 388, 438, 442, 442, 544, 652, 652, 1316, 2204], "ζ = 1/2": [15, 15, 92, 92, 100, 150, 191, 191, 211, 211, 311, 388, 388, 438, 442, 442, 544, 652, 652, 1316, 2205]}}, "density_of_states": {"bin_width_cm-1": 200, "percent_of_modes": [33, 32, 16, 10, 0, 0, 5, 0, 0, 0, 5, 0]}, "mean_frequency_cm-1": 436, "mean_frequency_by_element_cm-1": {"Nd": 148, "C": 846, "O": 413, "N": 544}, "debye_temperature_of_the_mean_frequency_K": 837, "widest_gap_cm-1": 716, "branch_groups": [{"branches": 11, "range_cm-1": [0, 311], "kinetic_energy_percent": {"Nd": 53, "N": 35}}, {"branches": 6, "range_cm-1": [338, 544], "kinetic_energy_percent": {"O": 92}}, {"branches": 2, "range_cm-1": [652, 665], "kinetic_energy_percent": {"C": 66, "N": 34}}, {"branches": 1, "range_cm-1": [1314, 1316], "kinetic_energy_percent": {"N": 100}}, {"branches": 1, "range_cm-1": [2032, 2205], "kinetic_energy_percent": {"C": 71, "N": 29}}], "zero_point_energy_meV_per_atom": 81.1, "vibrational_free_energy_meV_per_atom": {"50 K": 81, "100 K": 79, "200 K": 69, "298 K": 52, "600 K": -37, "1000 K": -208}, "vibrational_entropy_J_per_K_mol_atoms": {"50 K": 1.4, "100 K": 5.4, "200 K": 13.8, "298 K": 20.5, "600 K": 34.8, "1000 K": 46.5}, "isochoric_heat_capacity_J_per_K_mol_atoms": {"50 K": 3.2, "100 K": 8.7, "200 K": 15.3, "298 K": 18.5, "600 K": 22.1, "1000 K": 23.6}, "isochoric_specific_heat_at_298_K_J_per_g_K": 0.359, "mean_on_site_force_constant_N_per_m": {"Nd": 228, "C": 855, "O": 170, "N": 479}, "rms_displacement_along_one_axis_at_298_K_Å": {"Nd": 0.073, "C": 0.089, "O": 0.084, "N": 0.105}, "rms_displacement_along_one_axis_at_0_K_Å": {"Nd": 0.031, "C": 0.058, "O": 0.054, "N": 0.065}, "rms_displacement_by_axis_at_298_K_Å": {"Nd": {"c": 0.075, "perpendicular to c": 0.072}, "C": {"c": 0.08, "perpendicular to c": 0.092}, "O": {"c": 0.087, "perpendicular to c": 0.082}, "N": {"c": 0.082, "perpendicular to c": 0.115}}}, "structure": {"cell": {"a": 3.904, "c": 8.341}, "sites": [["Nd", "2d", "1/3", "2/3", 0.3193], ["C", "1a", 0, 0, 0], ["O", "2d", "1/3", "2/3", 0.6034], ["N", "2c", 0, 0, 0.1473]], "relaxed_in": "r²SCAN", "starting_structure": "a calculated one from the Materials Project"}, "ground_state": {"method": "r²SCAN", "program": "our DFT code", "energy_above_hull_meV_per_atom": 0, "magnetic_order_without_4f_moments": "none"}, "notes_on_the_results": {"notes": ["The zone's boundary is listed only where a wave doubles the cell. The softest mode there has 82% of its kinetic energy on Nd, and moves the atoms mostly perpendicular to c.", "The remaining notes are on the crystal's structure and ground state.", "An estimate puts this formula's other structure higher. It rests on a stored DFT result in VASP's r²SCAN, shifted by a fit to the scale of our DFT code's r²SCAN. Only the shift depends on a structure that a learned potential relaxed."]}, "run_times": {"this_property": ["Our DFT code, r²SCAN single point, 29 runs: from 8 s (7 atoms, 144 k-points) to 32 s (14 atoms, 72 k-points) on 4 vCPUs (AMD EPYC), summing to 12 min.", "Our DFT code, r²SCAN single point, 21 runs: from 9 s (21 atoms, 48 k-points) to 35 s (42 atoms, 24 k-points) on 16 vCPUs (AMD EPYC), summing to 8.5 min.", "Our DFT code, r²SCAN DFPT permittivity and Born charges with their ground state (7 atoms, 108 k-points, 144-point k-mesh for the field's response in a reduced basis, 400-point k-mesh for the sum of the electric susceptibility): 82 s on 4 vCPUs (AMD EPYC).", "phonopy, phonon spectrum and thermal properties from given force constants (7 atoms): 2 s on 4 vCPUs (AMD EPYC).", "phonopy, phonon density of states from given force constants (7 atoms): 2 s on 4 vCPUs (AMD EPYC).", "phonopy, phonon dispersion from given force constants (7 atoms): 2 s on 4 vCPUs (AMD EPYC).", "Together these used 3.2 vCPU-hours."]}}